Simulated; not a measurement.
{"formula": "SrNi2Si2", "space_group": "Fddd", "property": "Bader charges", "method": {"name": "r²SCAN, with Bader's analysis of the density", "program": "our DFT code", "known_error": "In our tests on over 100 crystals, our DFT code's and VASP's mean charges of an element differed by 0.01 e in the median, and by about 0.3 e at most, in perchlorates, where our DFT code's match a calculation with all the electrons."}, "notes": ["A Bader charge is not an oxidation state: in a salt it's usually smaller, and in an alloy it also counts how the atoms share the space.", "Our own script averages the atoms' charges, and gives any maximum of the density on a bond between two like atoms of a non-metal or metalloid to those atoms.", "Electrons between the atoms, as in an electride, count as an atom's unless the density has a maximum there."], "structure": {"origin_choice": 2, "cell": {"a": 5.819, "b": 10.117, "c": 11.754}, "sites": [["Sr", "8a", 0.125, 0.125, 0.125], ["Ni", "16g", 0.125, 0.125, 0.5103], ["Si", "16f", 0.125, 0.444, 0.125]], "relaxed_in": "r²SCAN", "starting_structure": "a calculated one from the Alexandria database"}, "values": {"mean_charges_e": {"Sr": 1.39, "Ni": -0.7, "Si": 0.0}, "mean_basin_volumes_Å3": {"Sr": 17.8, "Ni": 16.0, "Si": 18.3}}, "ground_state": {"method": "r²SCAN", "program": "our DFT code", "energy_above_hull_meV_per_atom": 34, "magnetic_order": "none"}, "notes_on_the_results": {"notes": ["The remaining notes are on the crystal's structure and ground state.", "The crystal lies 34 meV per atom above another structure of this formula, one built by analogy with a form of BaNi₂Si₂, in space group Cmcm."]}, "run_times": {"this_property": ["Our DFT code, r²SCAN single point with Bader charges (10 atoms, 500 k-points): 82 s on 4 vCPUs (Intel Xeon)."]}}